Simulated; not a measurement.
{"formula": "MgCr2O6", "space_group": "Amm2", "property": "refractive index and optical absorption", "method": {"name": "r²SCAN+U by independent particles, moved to HSE06's gap, without excitons, local fields, phonons or spin–orbit coupling", "program": "dft", "known_error": "We have no test on magnets, and in our tests on 54 other crystals with direct gaps over 1.2 eV, it missed the refractive index measured below the gap by 3% on average."}, "notes": ["In a magnet one shift for all transitions is crude, and those within an ion's own shell, which colour many such crystals, are missing.", "The onsets share the error of HSE06's gap. In our tests on 44 magnetic insulators of 3d metals, HSE06 missed the measured gap, mostly an edge of absorption, by 0.7 eV on average, and was usually too wide.", "Coordinates of k are in the reciprocal axes of the conventional cell.", "The remaining notes are on the crystal's structure and ground state.", "In our tests on oxides, the gap in r²SCAN with a U missed measured ones by 0.5 eV on average, and was about as often too wide as too narrow.", "r²SCAN+U can choose the wrong magnetic order, or give one to a crystal that really has none."], "caution": "The crystal's structure or ground state is in some doubt; see the notes after the results.", "structure": {"cell": {"a": 5.06, "b": 5.399, "c": 9.589}, "sites": [["Mg", "2a", 0, 0, 0], ["Cr", "2a", 0, 0, 0.3749], ["Cr", "2b", 0.5, 0, 0.5066], ["O", "2a", 0, 0, 0.2071], ["O", "2b", 0.5, 0, 0.668], ["O", "8f", 0.2429, 0.2186, 0.4438]], "relaxed_in": "r²SCAN+U (U = 1 eV on Cr)", "starting_structure": "a calculated one from the Alexandria database"}, "values": {"refractive_index_at_long_wavelengths": 1.94, "electronic_permittivity": 3.77, "refractive_index_at_589_nm": 2.01, "refractive_index_at_589_nm_by_polarisation": {"along a": 2.07, "along b": 1.83, "along c": 2.11}, "birefringence_at_long_wavelengths": 0.247, "birefringence_at_589_nm": 0.273, "abbe_number": 19, "onset_of_direct_absorption_at_1_per_μm_eV": 3.95, "onset_above_band_gap_eV": 0.07, "onset_of_direct_absorption_at_10_per_μm_eV": 4.3, "direct_absorption_at_589_nm_per_μm": 0, "efficiency_of_an_ideal_solar_cell_0.5_μm_thick_by_direct_absorption_percent": 0.0}, "ground_state": {"method": "r²SCAN+U", "program": "dft", "energy_above_hull_meV_per_atom": 84, "magnetic_order": "ferromagnetic", "kind_of_order_is_decided_in_this_method": false}, "notes_on_the_results": {"notes": ["Every transition is moved up by 1.57 eV, which makes the least direct gap 3.93 eV, as in HSE06. The band gap in HSE06 is 3.88 eV, and without phonons nothing is absorbed between the two.", "The transition across r²SCAN+U's least direct gap, at a point near k = (0, 0.55, 0), is weak: its Kane energy 2|p|²/m is 0.09 eV, as a mean over polarisations (0.00 along a, 0.27 along b and 0.00 along c). The first transition at that point whose mean Kane energy is 1 eV or more lies 2.33 eV higher.", "Some polarisation reaches 1 per μm at 3.93 eV, and at 4.23 eV all of them do, a spread of 0.30 eV. By axis, it is first reached at 4.05 eV along a, 3.93 eV along b and 4.23 eV along c.", "Up to 11 eV, the mean ε₂, smoothed, has 6 peaks, of which the lowest in energy and the most prominent are 3.8 at 4.5 eV, 5.1 at 6.3 eV, 5.3 at 7.9 eV and 3.3 at 10.2 eV.", "The remaining notes are on the crystal's structure and ground state.", "The magnetic order is undecided, since the lowest states are too close to rank with confidence.", "The gap depends on the order: in r²SCAN+U and on the same k-points, another state, with opposed spins and no net moment, has a gap that is 0.15 eV wider."]}, "run_times": {"this_property": ["HSE06 single point with band energies (9 atoms, 64 k-points, bands at 3 k-points, spin-polarised): 32 s on 16 vCPUs (AMD EPYC).", "r²SCAN+U single point with independent-particle optics, 2 runs (9 atoms, 336 k-points, spin-polarised): 90 s (1 k-point for the optics, 24 empty bands) and 8.3 min (39 empty bands) on 4 vCPUs (AMD EPYC).", "Together these used 48 vCPU-minutes."]}}